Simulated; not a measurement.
{"formula": "Zn2PtO4", "space_group": "P4_322", "property": "Seebeck coefficient against doping and temperature", "of": {"carriers": "holes"}, "method": {"name": "Boltzmann equation at a constant relaxation time, on r²SCAN's bands with spin–orbit coupling", "program": "The DFT code and BoltzTraP2 26.3.1", "known_error": "In our only tests with gaps over 1 eV in r²SCAN, on three oxides and TiCoSb, whose gaps reach 2.2 eV, it fell short of all 14 measured coefficients, typically by a third. Our checks add no k-points between the lines that a note describes, so a value can occasionally be off by several times what they show, above all where many bands cross near an edge, as in a supercell."}, "notes": ["Each mass is that of one parabolic band with as many holes and the same conductivity or Seebeck coefficient.", "The values without an axis are for grains of all orientations side by side.", "While one sign of carrier conducts, the coefficient depends on how the relaxation time changes with energy, and not on its length. The second set of values has scattering in proportion to the density of states, which in doped crystals missed measurements by more, nearly always falling short, and sometimes had the wrong sign.", "Doping only moves the Fermi level in the static crystal's bands, which is crude at 10²¹ per cm³. Phonon drag and polarons are left out, and whether the crystal can be so doped or so heated isn't calculated.", "The remaining notes are on the crystal's structure and ground state.", "The gap of an oxide of Zn, Cd, In or tetravalent Sn in r²SCAN is often half the real one."], "caution": "Some of these results are doubtful; see the notes after them.", "structure": {"cell": {"a": 6.051, "c": 8.512}, "sites": [["Zn", "4a", 0, 0.2298, 0], ["Zn", "4c", 0.2529, 0.2529, 0.625], ["Pt", "4b", 0.5, 0.2449, 0], ["O", "8d", 0.0148, 0.2609, 0.2442], ["O", "8d", 0.2554, 0.4775, 0.013]], "relaxed_in": "r²SCAN", "starting_structure": "a guess, made by putting other elements into another crystal's structure, and relaxing or resizing it with learned potentials"}, "values": {"net_doping_per_cm3": [1e+18, 1e+19, 1e+20, 1e+21], "seebeck_coefficient_microvolt_per_K": {"300 K": [678, 480, 285, 118], "600 K": [776, 578, 380, 190], "900 K": [824, 626, 428, 233]}, "seebeck_coefficient_with_scattering_by_density_of_states_microvolt_per_K": {"300 K": [610, 412, 217, 46], "600 K": [709, 511, 313, 124], "900 K": [770, 571, 373, 180]}, "seebeck_coefficient_by_axis_microvolt_per_K": {"a": {"300 K": [683, 485, 290, 120], "600 K": [776, 578, 380, 189], "900 K": [824, 625, 427, 232]}, "c": {"300 K": [657, 459, 265, 113], "600 K": [774, 576, 379, 194], "900 K": [828, 630, 432, 238]}}, "conductivity_over_relaxation_time_1e18_per_ohm_m_s": {"300 K": [0.005, 0.049, 0.48, 3.7], "600 K": [0.0027, 0.027, 0.27, 2.3], "900 K": [0.0018, 0.018, 0.18, 1.6]}, "conductivity_over_relaxation_time_by_axis_1e18_per_ohm_m_s": {"a": {"300 K": [0.0059, 0.059, 0.57, 4.5], "600 K": [0.0033, 0.033, 0.32, 2.8], "900 K": [0.0022, 0.022, 0.21, 1.9]}, "c": {"300 K": [0.0031, 0.031, 0.29, 1.9], "600 K": [0.0015, 0.015, 0.15, 1.3], "900 K": [0.001, 0.01, 0.1, 0.91]}}, "fermi_level_below_the_valence_band_top_eV": {"300 K": [-0.14, -0.08, -0.02, 0.06], "600 K": [-0.36, -0.24, -0.12, 0.01], "900 K": [-0.6, -0.42, -0.24, -0.06]}, "conductivity_mass_in_electron_masses": {"300 K": [5.7, 5.7, 5.9, 7.7], "600 K": [10, 10, 11, 12], "900 K": [16, 16, 16, 18]}, "seebeck_mass_in_electron_masses": {"300 K": [4.2, 4.2, 4.2, 4.4], "600 K": [4.5, 4.5, 4.5, 4.4], "900 K": [4.3, 4.3, 4.3, 4.2]}, "highest_power_factor_over_relaxation_time_1e10_W_per_m_K2_s": {"300 K": 5.6, "600 K": 8.3, "900 K": 8.7}, "doping_at_that_power_factor_per_cm3": {"300 K": 5e+20, "600 K": 1e+21, "900 K": 1e+21}, "seebeck_coefficient_at_that_power_factor_microvolt_per_K": {"300 K": 160, "600 K": 190, "900 K": 233}, "gap_of_these_bands_eV": 2.15}, "ground_state": {"method": "r²SCAN", "program": "dft", "energy_above_hull_meV_per_atom": 0, "magnetic_order": "none"}, "notes_on_the_results": {"notes": ["The holes are so heavy that they may hop rather than move in bands, which the calculation assumes.", "The bands have a gap of 2.15 eV, against a gap of 2.20 eV without spin–orbit coupling.", "Within 0.3 eV of their top, the valence bands have maxima at A (one valley), at M (one valley, in one spin–orbit branch, 0.06 eV lower), at A (one valley, in one spin–orbit branch, 0.08 eV lower), at M (one valley, in one spin–orbit branch, 0.17 eV lower) and further off at other points. Valleys with a barrier of under 15 meV between them count as one. Where the coupling parts the spins, a valley that is named for a point may lie beside it. Where two bands cross, the interpolation can make the crossing look like a valley.", "The sums count the calculated bands' states within 1.2 eV of the band edges, with BoltzTraP2's limit on the Fermi function's argument (fd._FD_XMAX) set to 60. For the second set, our script finds the mean squared velocity at each energy in bins of 0.005 meV, on up to eight randomly shifted k-meshes.", "BoltzTraP2 interpolated the bands from 151 k-points that symmetry leaves distinct, and misses further points near the edges by about 1 meV. The crystal's lattice planes lie up to 8.5 Å apart, so each k-point near a band edge was put on a line of 12 across the zone, at right angles to those planes. As a check, the sums were repeated with lines of half as many, and with a Fourier series that is smoother from one line to the next, each time with other random shifts. That changes the given tables of Seebeck coefficients and conductivities by 4% or less, with a coefficient's size taken as at least 86 μV/K and at most 500.", "The highest power factor is sought among the dopings of 10¹⁷ to 10²¹ per cm³ that give the coefficient the carriers' own sign, and leave the Fermi level within 0.5 eV of the gap. At 600 and 900 K it is still rising at one of those limits."]}, "run_times": {"this_property": ["r²SCAN+SOC single point with band energies, 3 runs (28 atoms, 36 k-points): from 23 s (bands at 20 k-points) to 1.8 min (bands at 43 k-points) on 16 vCPUs, summing to 3.3 min.", "r²SCAN+SOC single point with band energies (28 atoms, 36 k-points, bands at 93 k-points): 3.4 min on 16 vCPUs (Intel Xeon).", "BoltzTraP2, band interpolation and Boltzmann transport, 3 runs (28 atoms, 42 bands): from 33 s to 50 s (both of those: 151 irreducible k-points) on 4 vCPUs (AMD EPYC), summing to 2.2 min.", "BoltzTraP2, band interpolation and search for valleys (28 atoms, 42 bands, 64 irreducible k-points): 3 s on 4 vCPUs (AMD EPYC).", "Together these used 1.9 vCPU-hours."]}}